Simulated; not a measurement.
{"material": "amorphous Ni₅₈Zr₃₅Si₇", "family": "amorphous metals", "design": {"base": "Ni", "second": "Si", "second_percent": 7, "third": "Zr", "third_percent": 35, "fourth": null, "fourth_percent": 0}, "nominal_atomic_percent": {"Ni": 58.0, "Si": 7.0, "Zr": 35.0}, "method": "One cell of this glass, which learned potentials quenched from the melt and DFT then relaxed. One cell's values scatter about the glass's. So fast a quench leaves more disorder than a real glass has, and the composition may really crystallise or unmix. VASP then calculated the cells in r²SCAN at one k-point, without spin. A cell counts as relaxed if no force is over 0.15 eV/Å. For the moduli, our DFT code relaxed the atoms of this cell further, to a tolerance of 0.01 eV/Å, in r²SCAN at one k-point, at VASP's volume and with spin treated as in VASP. No atom moved by more than 0.05 Å. Our DFT code then relaxed the atoms again under each of six strains, at ±1%. A cell gives no moduli if an atom then moves by over 0.15 Å. One k-point is coarse for a metal, so a finer mesh could move the moduli either way. The moduli are Voigt's averages, an upper bound. Neighbours are counted within the mean of their solid-angle shells, and their means are over the atoms. The mean bond length averages each kind of bond's median. The formation energy is from the elements' crystals and molecules, whose runs had their own cutoff and k-meshes, with no correction.", "check_against_measurements": {"summary": "Against measurements on amorphous metals, this method's mean error, and its root-mean-square error in a change, were: density 3% high and 9% (31 cases); Young's modulus 9% low and 17% (58 cases, and 2 with no value). Over amorphous materials of all sorts, they were 1% high and 2% for 50 bond lengths, and 1% high and 13% for 53 coordination numbers. No formation energy or thermal conductivity was compared. Magnetisations were compared almost only for alloys rich in Fe, Co and Ni. The spins start parallel, so a dilute alloy can keep a moment here and really be no ferromagnet, as Co₄₅Y₅₅ did, with 0.12 T. Moduli for which DFT relaxed the atoms under strain, as here, weren't compared with measurements. In those that were, a learned potential proposed how the atoms shift, which relaxes them less fully, and so gives stiffer values. So this record's method is probably further below measured moduli, on average, than that comparison shows.", "properties": {"density": {"bar": "missed, with an error in a change of 9%, against a bar of 5.5% and 80% for predicting no change", "least_change_taken_as_resolved": "10%"}, "Young's modulus": {"bar": "unchecked", "least_change_taken_as_resolved": "22%"}}}, "atoms_in_the_cell": {"Ni": 58, "Si": 7, "Zr": 35}, "density_g_per_cm3": 7.653, "youngs_modulus_gpa": 82.628, "mean_coordination": 11.54, "mean_bond_length_angstrom": 2.715, "formation_energy_ev_per_atom": -0.396, "bulk_modulus_gpa": 155.969, "shear_modulus_gpa": 29.265, "failures": [], "structure_from_the_learned_potential": {"cubic_cell_side_angstrom": 11.391, "positions_angstrom": {"Ni": [[6.182, 9.839, 10.496], [6.823, 8.97, 3.578], [8.39, 10.007, 0.039], [9.894, 7.624, 7.778], [8.708, 8.315, 5.648], [7.712, 7.849, 10.395], [2.125, 6.899, 6.891], [6.456, 3.955, 7.978], [6.369, 11.383, 4.336], [4.099, 5.596, 1.878], [4.904, 3.428, 2.603], [7.4, 8.025, 1.405], [5.332, 1.997, 0.513], [8.61, 0.685, 1.302], [10.693, 8.721, 3.89], [3.916, 7.454, 5.028], [9.221, 2.938, 0.256], [3.454, 7.231, 9.082], [2.514, 3.912, 3.044], [0.211, 4.43, 3.657], [9.368, 4.596, 2.291], [8.655, 5.856, 5.903], [9.312, 3.658, 4.363], [11.294, 2.206, 8.712], [6.844, 3.53, 10.428], [4.751, 0.882, 2.472], [5.215, 7.419, 2.888], [9.158, 0.751, 8.214], [9.603, 6.324, 9.875], [10.947, 6.623, 2.652], [0.897, 4.73, 7.777], [1.7, 8.579, 5.062], [4.036, 1.033, 7.758], [8.287, 10.917, 6.171], [7.926, 1.735, 4.745], [3.964, 9.615, 9.682], [5.766, 8.149, 8.654], [6.381, 6.708, 4.87], [3.139, 4.868, 8.336], [11.369, 0.01, 3.823], [3.36, 8.122, 1.552], [0.216, 11.341, 7.957], [2.292, 0.611, 2.977], [4.503, 5.231, 4.199], [0.604, 9.608, 11.1], [8.662, 3.533, 6.663], [0.239, 2.426, 11.198], [5.326, 5.532, 9.68], [10.393, 10.537, 1.557], [11.123, 3.768, 5.981], [6.517, 5.351, 2.434], [4.696, 0.421, 10.084], [5.685, 10.607, 8.212], [1.076, 0.353, 0.845], [1.085, 7.243, 0.754], [4.617, 11.098, 5.973], [10.972, 4.393, 9.815], [1.65, 9.306, 8.746]], "Si": [[1.695, 3.441, 9.776], [4.527, 3.344, 6.868], [5.361, 4.37, 0.495], [1.233, 2.345, 4.386], [2.493, 8.4, 10.823], [10.804, 9.355, 9.158], [10.114, 5.222, 7.683]], "Zr": [[4.171, 9.775, 3.731], [0.033, 4.826, 0.893], [3.523, 9.141, 7.148], [6.504, 10.623, 1.657], [10.025, 8.086, 0.528], [2.897, 5.549, 11.077], [11.119, 6.544, 5.411], [10.796, 9.583, 6.356], [10.691, 2.019, 2.34], [0.686, 6.843, 9.222], [2.025, 0.459, 9.686], [7.352, 2.672, 2.201], [8.87, 10.546, 3.723], [1.925, 2.312, 7.183], [4.083, 1.962, 4.582], [4.422, 2.96, 9.582], [2.404, 4.718, 5.551], [6.37, 9.097, 6.034], [5.305, 7.526, 11.39], [8.032, 5.454, 0.275], [1.871, 11.165, 5.472], [6.718, 4.143, 5.074], [8.51, 6.884, 3.407], [10.268, 0.335, 10.59], [1.179, 9.492, 2.393], [2.759, 2.495, 1.032], [7.599, 6.331, 8.231], [8.897, 3.173, 9.094], [6.722, 1.419, 7.048], [8.172, 9.716, 8.599], [3.551, 10.73, 0.733], [7.175, 0.933, 10.407], [10.257, 1.422, 5.894], [4.862, 6.176, 6.995], [2.111, 6.567, 3.147]]}}, "structure_relaxed_by_dft": {"cubic_cell_side_angstrom": 11.381, "positions_angstrom": {"Ni": [[6.225, 9.809, 10.443], [6.791, 8.942, 3.513], [8.456, 9.965, 11.36], [9.881, 7.712, 7.894], [8.687, 8.217, 5.703], [7.732, 7.794, 10.323], [2.071, 6.933, 6.961], [6.453, 3.996, 7.97], [6.353, 11.361, 4.243], [4.06, 5.522, 1.875], [4.886, 3.365, 2.607], [7.431, 7.999, 1.344], [5.304, 1.929, 0.505], [8.616, 0.662, 1.265], [10.674, 8.794, 3.928], [3.904, 7.395, 5.071], [9.227, 2.916, 0.266], [3.464, 7.236, 9.088], [2.418, 3.94, 3.053], [0.141, 4.51, 3.748], [9.335, 4.604, 2.29], [8.734, 5.718, 5.771], [9.278, 3.581, 4.326], [11.279, 2.259, 8.713], [6.83, 3.498, 10.391], [4.75, 0.84, 2.502], [5.187, 7.335, 2.911], [9.187, 0.749, 8.202], [9.546, 6.221, 9.84], [11.001, 6.707, 2.718], [0.908, 4.703, 7.817], [1.702, 8.548, 5.094], [4.045, 1.045, 7.685], [8.189, 10.938, 6.166], [7.793, 1.723, 4.786], [4.009, 9.599, 9.664], [5.78, 8.128, 8.619], [6.396, 6.652, 4.897], [3.145, 4.854, 8.347], [11.342, 11.376, 3.865], [3.408, 8.183, 1.522], [0.266, 0.021, 7.952], [2.282, 0.642, 2.989], [4.464, 5.15, 4.222], [0.597, 9.6, 11.072], [8.644, 3.515, 6.656], [0.289, 2.47, 11.238], [5.36, 5.569, 9.674], [10.37, 10.502, 1.563], [11.058, 3.814, 6.012], [6.481, 5.31, 2.392], [4.745, 0.395, 10.031], [5.697, 10.571, 8.138], [1.079, 0.367, 0.857], [1.127, 7.267, 0.766], [4.662, 11.09, 5.918], [11.0, 4.402, 9.893], [1.647, 9.284, 8.656]], "Si": [[1.723, 3.429, 9.758], [4.502, 3.361, 6.842], [5.312, 4.303, 0.473], [1.22, 2.357, 4.424], [2.507, 8.442, 10.801], [10.798, 9.444, 9.168], [10.135, 5.272, 7.677]], "Zr": [[4.147, 9.7, 3.71], [0.065, 4.835, 0.961], [3.578, 9.107, 7.132], [6.48, 10.538, 1.578], [10.034, 7.98, 0.51], [2.89, 5.554, 11.058], [11.124, 6.666, 5.424], [10.673, 9.667, 6.38], [10.703, 1.982, 2.353], [0.629, 6.885, 9.276], [2.076, 0.424, 9.683], [7.34, 2.637, 2.204], [8.818, 10.524, 3.712], [1.897, 2.283, 7.181], [4.063, 1.989, 4.605], [4.434, 2.933, 9.55], [2.376, 4.76, 5.599], [6.382, 9.045, 5.995], [5.3, 7.503, 11.359], [7.975, 5.41, 0.265], [1.863, 11.103, 5.492], [6.684, 4.108, 5.054], [8.517, 6.88, 3.38], [10.3, 0.416, 10.587], [1.17, 9.502, 2.409], [2.758, 2.551, 1.025], [7.636, 6.399, 8.027], [8.928, 3.207, 9.086], [6.722, 1.475, 7.135], [8.151, 9.742, 8.587], [3.514, 10.784, 0.758], [7.218, 0.961, 10.408], [10.2, 1.433, 5.859], [4.866, 6.159, 7.038], [2.171, 6.624, 3.137]]}}, "run_times": ["tight r²SCAN relaxation in our DFT code, 6 runs (100 atoms): 29 to 117 s each on 16 vCPUs (AMD EPYC, Intel Xeon).", "r²SCAN relaxations in our DFT code at a strain of each sign, 32 runs (100 atoms): 49 to 153 s each on 16 vCPUs (AMD EPYC, Intel Xeon)."]}